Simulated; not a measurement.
{"what": "the Si 2p and O 1s XPS lines at a defect", "defect": "a dangling bond on Si, backed by three Si", "place": "0.9 Å into the Si from interface 2, Si(001) under SiO₂", "stack": "SiO₂ on Si(001) (model 3)", "series": ["XPS lines: the dangling bonds of one stack, in a stack of SiO₂ on Si(001) (model 3)", "XPS lines: the dangling bond left at site 110 in a stack of SiO₂ on Si(001) (model 3), and in stacks of the same bonding, by the channel's share of Ge", "XPS lines: the dangling bond left at site 110 in a stack of SiO₂ on Si(001) (model 3), and in stacks of the same bonding, by the stack's biaxial strain"], "model": "The clean cell has 208 atoms and is 10.9 × 10.9 Å in the plane. It repeats 18 Å of Si and 12 Å of amorphous SiO₂, with no vacuum. In the plane the Si has r²SCAN's lattice constant (a = 5.444 Å). The film is one small, fully bonded network of about 2.2 g/cm³, which stands in for the glass. The channel's atoms with one, two and three bonds to O number 2, 5 and 2 at interface 1, and 2, 5 and 0 at interface 2. The cell is one of 48 networks that were annealed by switching bonds under a model of springs, with six H atoms on chosen sorts of site. The learned potential PET-MAD relaxed the lowest, and r²SCAN chose among eight for a low energy, a clean gap, a small field in the channel and a usual density. The cell was aged until 47 anneals and pushes with PET-MAD proposed nothing that r²SCAN put 0.01 eV lower. r²SCAN then relaxed its atoms and its period. A real interface has many local structures, and this is only one. The disorder of so small a cell leaves a built-in field of about 0.5 V/nm in the film, in HSE06, which shifts its levels with depth.", "method": "XPS binding energies by ΔSCF in VASP 6.6.1, with plane waves to 420 eV and PAW potentials, in the screened hybrid HSE06, the meta-GGA r²SCAN and the GGA PBEsol, each self-consistent. A binding energy is the total energy with one core electron taken from one atom, less the ground state's, with the atoms held. The valence electrons relax about the hole. The hole is spherical and has no spin, and the other core electrons are frozen, so there are no multiplets, spin–orbit splittings, satellites or widths. The structures were relaxed beforehand in our DFT code's HSE06. The runs have the one k-point (¼, ¼, ¼). The electron leaves the cell, and the hole's periodic images are removed by this study's own solution of Komsa and Pasquarello's model, with the layers' calculated optical permittivities. That leaves a lone hole at its nearest interface, with the thick layer on each side going on for ever, and with any layer of under 8.5 Å between them as it is. No layer has free carriers. The defect has the lowest form that a search found near its site, from starts that were built by rule or proposed by learned potentials. It's named as it was built, and its bonds show what it became. Only a few of the added and near atoms have a hole. Most near ones were picked for a bond to an added atom or for the largest change of their potential in our DFT code, so they aren't typical. Each charge has the spin that a search for lower electronic states found in our DFT code, and keeps it with the hole. Of the charges that stayed at the defect, those given are up to three that HSE06 has lowest as the Fermi level crosses the gap of Si, with the one at its top, and the neutral one of a bare O vacancy. None under −4 was tried, and those over +4 only for some impurities and added protons. The defect's own images are removed by that model too, with static permittivities, and its cell is lined up with the clean stack at the far atoms. The PAW files are H, O and Si_GW. VASP's warning from BRMIX comes once, as a charged cell's run starts from neutral atoms' densities, and is harmless there. Where mixing didn't settle, a run went on by direct minimisation, and any error from FEXCP is that first try's.", "known_errors": "Against measurements, this study's HSE06 values (r²SCAN's at metals) were off on average by 0.32 eV (28.4%) in 55 shifts of atoms at interfaces or defects (with the right sign in 50 of the 51 of 0.3 eV or more), 0.33 eV (12.1%) in 16 shifts between layers (with the right sign in 16 of the 16 of 0.3 eV or more) and 0.42 eV (42% of a typical shift of 1 eV) in 38 lines counted from another element's or from a metal's Fermi level. Our marks are 25% with nine right signs in ten for each of the first two groups, and 0.5 eV for the third. By those, the first misses. Without GeO₂'s values, whose miss led us to change Ge's PAW file, the first group was 0.29 eV (26.6%) off, and the first misses. 49 more measured values have no calculated one. A measured peak's assignment to a bonding is itself often inferred, and some were measured on another shell, as Ga's and Ge's 3d. Of the shifts in the first two groups, Si's 36 were 0.20 eV (10.8%) off; O's 12 were 0.50 eV (32.1%) off. As a test of the frozen core, HSE06's shifts between gas molecules were set against all-electron ΔSCF in PySCF: Si 2p was, on average over 5 shifts, 0.26 eV (12%) too large; O 1s was, on average over 15 shifts, 0.02 eV (1%) off. In r²SCAN, a cell of twice the area moved six shifts in three clean stacks by up to 0.04 eV (4% of a shift of 1 eV), and a 4 × 4 mesh of k-points by up to 0.01. A shift between two layers includes this model's interface dipole. Its error can only be judged from the band offsets, which have the functional's own error too. In our DFT code's HSE06 its barrier for holes from Si into amorphous SiO₂, as a mean over its interfaces, is 0.69 eV (15%) under the median of 4 laboratories' measurements. Over this study's defects the size checks average 0.02, 0.03 and 0.07 eV at charges 0, ±1 and ±2 (about 9, 3 and 6% of the initial-state changes), though far-reaching forms have none. At ±3 and ±4, where few have one, the correction for the defect's images averages 0.4 eV (25%). No higher charge has one, so those are the least sure. ", "notes": ["An unpaired electron splits the lines of the atoms that it lies on, and the values are of the mean.", "No value is given where it wasn't run, as r²SCAN's hole had drawn electrons into an empty level. That is so in HSE06 for Si7 in charge 0.", "No value is given where the hole pulls an empty level under the filled ones, and draws electrons into it, which sudden photoemission need not do. That is so in r²SCAN and PBEsol for Si7 in charge 0."], "conventions": "A shift is positive where the binding energy is higher, and counts from a layer's mean line in the clean stack: Si 2p from that of the Si and O 1s from that of the amorphous SiO₂. A mean line is that of the layer's regular inner atoms, with their mean initial state and the mean screening of up to three of them. A shift's initial-state part is that of the core's Kohn–Sham level in the ground state, and its final-state part is the rest, which comes from how the hole is screened. Each binding energy is calculated as a difference from the same line in a gas, and put on an absolute scale by the measured Si 2p at 107.3 eV in SiH₄ (as given in Ozaki, arXiv:1607.05544, 2016) and O 1s at 539.9 eV in H₂O (as given in Huang, J. Chem. Theory Comput., 20, 7990, 2024). A shift uses no measured value. The valence edge of Si is its bulk's, at the layer's middle in the clean stack, in each functional's own bands, and a crystal's includes spin–orbit coupling. Its distance from this cell's last filled level is our DFT code's, with r²SCAN's for PBEsol. A measurement from the Fermi level is higher by that level's height over the edge. An IAO charge is an atom's charge in our DFT code's intrinsic atomic orbitals, in HSE06, without the hole. Atoms keep their numbers in the clean stack. A depth counts from the plane that divides two layers, which an interface's own atoms can lie on either side of. Both interfaces are Si(001) under SiO₂. Added atoms follow the last. A change is an atom's binding energy with the defect, less its own in the clean stack. Places in Å count from the defect's centre, with z across the layers. A size check is what a cell of twice the area, relaxed again, would add to a line's initial-state part, going by the potential at that atom in our DFT code's HSE06. The values don't include it.", "mean_lines_of_the_clean_stack": [{"line": "Si 2p", "layer": "Si", "inner_atoms": 72, "of_which_a_hole_counts_in_the_mean": 1, "shift_eV": "the zero", "Si 2p binding energy from the valence edge of Si, eV": {"HSE06": 99.15, "r²SCAN": 99.28, "PBEsol": 99.6}, "standard_deviation_of_their_initial_state_shifts_in_PBEsol_eV": 0.08, "slope_of_the_layer's_initial_state_shifts_along_z_in_PBEsol_eV_per_nm": -0.02, "part of the line that is screening by the other layers, in the continuum model, eV": 0.02}, {"line": "Si 2p", "layer": "amorphous SiO₂", "inner_atoms": 17, "of_which_a_hole_counts_in_the_mean": 3, "shift_eV": {"HSE06": 4.18, "r²SCAN": 4.29, "PBEsol": 3.9}, "Si 2p binding energy from the valence edge of Si, eV": {"HSE06": 103.33, "r²SCAN": 103.57, "PBEsol": 103.5}, "standard_deviation_of_their_initial_state_shifts_in_PBEsol_eV": 0.23, "slope_of_the_layer's_initial_state_shifts_along_z_in_PBEsol_eV_per_nm": 0.71, "part of the line that is screening by the other layers, in the continuum model, eV": -0.23}, {"line": "O 1s", "layer": "amorphous SiO₂", "inner_atoms": 27, "of_which_a_hole_counts_in_the_mean": 3, "shift_eV": "the zero", "O 1s binding energy from the valence edge of Si, eV": {"HSE06": 532.31, "r²SCAN": 532.62, "PBEsol": 532.79}, "standard_deviation_of_their_initial_state_shifts_in_PBEsol_eV": 0.16, "slope_of_the_layer's_initial_state_shifts_along_z_in_PBEsol_eV_per_nm": 0.71, "part of the line that is screening by the other layers, in the continuum model, eV": -0.23}], "the_same_atoms_in_the_clean_stack": [{"atom": "Si7", "place": "0.8 Å into the Si from interface 2", "bonds_angstrom": {"H110": 1.479, "Si15": 2.362, "Si16": 2.375, "Si8": 2.413}, "iao_charge": 0.1, "Si 2p shift, eV": {"HSE06": 0.16, "r²SCAN": 0.17, "PBEsol": 0.11}, "parts_of_PBEsol's_shift_eV": {"initial_state": -0.08, "final_state": 0.19}}, {"atom": "O185", "place": "0.8 Å into the amorphous SiO₂ from interface 2", "bonds_angstrom": {"Si129": 1.625, "Si8": 1.663}, "bond_angles_degrees": [130], "iao_charge": -0.89, "O 1s shift, eV": {"HSE06": -1.1, "r²SCAN": -1.11, "PBEsol": -1.09}, "parts_of_PBEsol's_shift_eV": {"initial_state": -0.07, "final_state": -1.02}}], "with_the_defect": [{"charge": "0", "net_spin_moment_mu_B": 1, "hirshfeld_spins_in_dft's_HSE06": {"Si7": 0.57}, "Fermi levels at which our DFT code's HSE06 has it lowest of the charges that stayed at the defect, in eV over the valence edge of Si where that layer comes nearest, in a gap of 1.13 eV": [0.0, 0.94], "place": "0.9 Å into the Si from interface 2", "atoms_with_a_hole": [{"atom": "Si7", "which": "0.0 Å from the defect's centre", "place": "0.9 Å into the Si from interface 2", "bonds_angstrom": {"Si15": 2.347, "Si16": 2.352, "Si8": 2.406}, "bond_angles_degrees": [109, 110, 110], "iao_charge": -0.02, "size_check_eV": -0.01}, {"atom": "O185", "which": "3.4 Å from the defect's centre", "place": "0.8 Å into the amorphous SiO₂ from interface 2", "bonds_angstrom": {"Si129": 1.626, "Si8": 1.661}, "bond_angles_degrees": [130], "iao_charge": -0.89, "O 1s shift, eV": {"HSE06": -1.1, "r²SCAN": -1.12, "PBEsol": -1.11}, "parts_of_PBEsol's_shift_eV": {"initial_state": -0.06, "final_state": -1.05}, "change_eV": {"HSE06": 0.0, "r²SCAN": 0.0, "PBEsol": -0.02}, "parts_of_PBEsol's_change_eV": {"initial_state": 0.01, "final_state": -0.03}, "size_check_eV": 0.0}], "near_atoms_angstrom": {"Si7": [0.0, 0.0, 0.0], "Si15": [-1.9, 0.83, 1.09], "Si16": [0.85, -1.87, 1.15], "Si8": [1.67, 1.73, -0.12], "O175": [-2.24, -2.15, -1.15], "O185": [1.91, 2.21, -1.69], "Si23": [-0.63, 2.19, 2.54], "Si24": [2.24, -0.57, 2.53], "O186": [-0.38, -2.09, -2.99], "Si11": [3.5, 0.84, 1.11], "Si14": [0.82, 3.47, 1.24], "Si128": [-1.96, -2.06, -2.75], "Si32": [0.8, 0.8, 3.83], "Si4": [-3.54, 1.95, -0.22], "Si6": [1.95, -3.59, -0.01], "Si20": [-3.26, -0.61, 2.42], "Si21": [-0.51, -3.21, 2.56]}, "PBEsol's initial-state changes of the near atoms' lines, with no hole, eV": {"Si7 2p": 0.26, "Si15 2p": 0.05, "Si16 2p": 0.01, "Si8 2p": 0.08, "O175 1s": 0.01, "O185 1s": 0.01, "Si23 2p": 0.03, "Si24 2p": 0.02, "O186 1s": 0.02, "Si11 2p": 0.01, "Si14 2p": 0.02, "Si128 2p": 0.0, "Si32 2p": -0.01, "Si4 2p": 0.0, "Si6 2p": 0.0, "Si20 2p": 0.0, "Si21 2p": -0.01}}, {"charge": "−1", "net_spin_moment_mu_B": 0, "Fermi levels at which our DFT code's HSE06 has it lowest of the charges that stayed at the defect, in eV over the valence edge of Si where that layer comes nearest, in a gap of 1.13 eV": [0.94, 1.13], "place": "0.6 Å into the Si from interface 2", "atoms_with_a_hole": [{"atom": "Si7", "which": "0.0 Å from the defect's centre", "place": "0.6 Å into the Si from interface 2", "bonds_angstrom": {"Si15": 2.379, "Si16": 2.389, "Si8": 2.404}, "bond_angles_degrees": [101, 102, 102], "iao_charge": -0.29, "Si 2p shift, eV": {"HSE06": -1.42, "r²SCAN": -1.38, "PBEsol": -1.19}, "parts_of_PBEsol's_shift_eV": {"initial_state": -1.09, "final_state": -0.1}, "change_eV": {"HSE06": -1.58, "r²SCAN": -1.55, "PBEsol": -1.29}, "parts_of_PBEsol's_change_eV": {"initial_state": -1.0, "final_state": -0.29}, "size_check_eV": 0.0}, {"atom": "O185", "which": "3.3 Å from the defect's centre", "place": "0.8 Å into the amorphous SiO₂ from interface 2", "bonds_angstrom": {"Si129": 1.613, "Si8": 1.677}, "bond_angles_degrees": [134], "iao_charge": -0.9, "O 1s shift, eV": {"HSE06": -1.7, "r²SCAN": -1.68, "PBEsol": -1.58}, "parts_of_PBEsol's_shift_eV": {"initial_state": -0.55, "final_state": -1.03}, "change_eV": {"HSE06": -0.59, "r²SCAN": -0.57, "PBEsol": -0.49}, "parts_of_PBEsol's_change_eV": {"initial_state": -0.49, "final_state": 0.0}, "size_check_eV": 0.0}], "near_atoms_angstrom": {"Si7": [0.0, 0.0, 0.0], "Si15": [-1.75, 0.85, 1.36], "Si16": [0.87, -1.72, 1.42], "Si8": [1.66, 1.72, 0.21], "O175": [-2.19, -2.13, -0.83], "O185": [1.99, 2.29, -1.33], "O186": [-0.33, -2.1, -2.72], "Si23": [-0.58, 2.24, 2.85], "Si24": [2.3, -0.53, 2.83], "Si128": [-1.91, -2.02, -2.42], "Si11": [3.55, 0.9, 1.43], "O146": [2.27, -1.45, -2.87], "Si14": [0.89, 3.52, 1.56], "Si4": [-3.45, 1.98, 0.13], "O167": [-2.55, -0.65, -3.0], "Si6": [1.99, -3.5, 0.34], "O161": [-2.85, 2.72, -1.22]}, "PBEsol's initial-state changes of the near atoms' lines, with no hole, eV": {"Si7 2p": -1.0, "Si15 2p": -0.45, "Si16 2p": -0.49, "Si8 2p": -0.55, "O175 1s": -0.31, "O185 1s": -0.49, "O186 1s": -0.31, "Si23 2p": -0.41, "Si24 2p": -0.41, "Si128 2p": -0.27, "Si11 2p": -0.37, "O146 1s": -0.31, "Si14 2p": -0.39, "Si4 2p": -0.38, "O167 1s": -0.28, "Si6 2p": -0.38, "O161 1s": -0.33}}], "agreement_of_the_functionals_on_the_changes": {"margin": 0.1, "all methods": {"on_each_atom's_sign": {"agree": 2, "disagree": 0, "too_close_to_tell": 1}, "on_each_pair's_order": {"agree": 3, "disagree": 0}}, "r²SCAN against HSE06": {"on_each_atom's_sign": {"agree": 2, "disagree": 0, "too_close_to_tell": 1}, "on_each_pair's_order": {"agree": 3, "disagree": 0}, "mean_difference": 0.0167, "mean_absolute_difference_as_percent_of_the_mean_size": 2.3, "mean_absolute_difference_in_changes_between_atoms_as_percent_of_their_mean_size": 1.9}, "PBEsol against HSE06": {"on_each_atom's_sign": {"agree": 2, "disagree": 0, "too_close_to_tell": 1}, "on_each_pair's_order": {"agree": 3, "disagree": 0}, "mean_difference": 0.123, "mean_absolute_difference_as_percent_of_the_mean_size": 18.9, "mean_absolute_difference_in_changes_between_atoms_as_percent_of_their_mean_size": 19.6}}, "median minutes for one hole on 32 CPUs, with each functional starting from the last one's orbitals": {"PBEsol": 2.4, "r²SCAN": 3.3, "HSE06": 12.0}, "run_times": ["single points of the ground state in VASP, in PBEsol, then r²SCAN, then HSE06, 3 runs (207 to 208 atoms): 1,227 to 2,735 s each on 32 vCPUs (AMD EPYC, Intel Xeon).", "single points with a core hole in VASP, in PBEsol, then r²SCAN, then HSE06, 12 runs (207 to 208 atoms): 815 to 2,194 s each on 32 vCPUs (AMD EPYC, Intel Xeon).", "single points with a core hole in VASP, in PBEsol, then r²SCAN (207 atoms): 575 s on 32 vCPUs (AMD EPYC)."]}